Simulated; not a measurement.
{"formula": "Cu2CdSnS4", "space_group": "Pmn2_1", "property": "refractive index and optical absorption", "method": {"name": "r²SCAN by independent particles, moved to HSE06's gap, without excitons, local fields, phonons or spin–orbit coupling", "program": "dft", "known_error": "In our tests on 54 crystals with direct gaps over 1.2 eV, it missed the refractive index measured below the gap by 3% on average, while Abbe numbers were about a quarter too high, and absorption near the edge was often only half the measured."}, "notes": ["The onsets share the error of HSE06's gap. In our tests on 80 compounds of Cu or Ag, HSE06 missed the measured gap by 0.35 eV on average, and was usually too narrow.", "The remaining notes are on the crystal's structure and ground state.", "r²SCAN puts Cu's and Ag's filled d levels too high, so such a compound's gap is typically 0.6 to 1.1 eV too narrow, and can close."], "caution": "Some of these results are doubtful; see the notes after them.", "values": {"refractive_index_at_long_wavelengths": 2.78, "electronic_permittivity": 7.72, "refractive_index_at_589_nm": 2.92, "refractive_index_at_589_nm_by_polarisation": {"along a": 2.78, "along b": 2.98, "along c": 2.99}, "birefringence_at_long_wavelengths": 0.158, "birefringence_at_589_nm": 0.207, "abbe_number": null, "onset_of_direct_absorption_at_1_per_μm_eV": 1.16, "onset_above_band_gap_eV": 0.03, "onset_of_direct_absorption_at_10_per_μm_eV": 2.24, "direct_absorption_at_589_nm_per_μm": 8.7, "efficiency_of_an_ideal_solar_cell_0.5_μm_thick_by_direct_absorption_percent": 32.3}, "structure": {"cell": {"a": 7.853, "b": 6.719, "c": 6.43}, "sites": [["Cu", "4b", 0.2504, 0.1677, 0], ["Cd", "2a", 0, 0.3335, 0.5015], ["Sn", "2a", 0, 0.6737, 0.9994], ["S", "2a", 0, 0.3235, 0.8981], ["S", "2a", 0, 0.6951, 0.3787], ["S", "4b", 0.257, 0.1477, 0.3573]], "relaxed_in": "r²SCAN", "starting_structure": "a guess, made by putting other elements into a known structure and scaling its cell"}, "ground_state": {"method": "r²SCAN", "program": "dft", "energy_above_hull_meV_per_atom": 9, "magnetic_order": "none"}, "notes_on_the_results": {"notes": ["Every transition is moved up by 0.81 eV, which makes the least direct gap 1.14 eV, as in HSE06. That is also its band gap.", "The transition across r²SCAN's least direct gap, at Γ, is allowed: its Kane energy 2|p|²/m is 2.23 eV, as a mean over polarisations (2.8 along a, 3.9 along b and 0.00 along c). That is summed over the 2 transitions within about 0.03 eV of the lowest. Another strong transition lies only 0.09 eV higher, and isn't counted.", "The polarisations' onsets lie close together: their spread, from where one reaches 1 per μm to where all do, is 0.08 eV.", "Up to 8 eV, the mean ε₂, smoothed, has peaks of 4.2 at 3.4 eV, 5.2 at 4.1 eV, 7.0 at 5.3 eV and 8.3 at 6.7 eV.", "Light of 589 nm lies above the direct gap, so the index there is the real part of a complex one, which we haven't tested and which can change fast with the wavelength. The mean index rises by 0.0292 from 656 to 486 nm, for an Abbe number of 65.6, which doesn't count, since the crystal absorbs at or near those wavelengths.", "Sunlight (AM1.5G) offers 43.1 mA/cm² above the band gap of 1.14 eV, of which a film 500 nm thick on a mirror, with no reflection at its front, absorbs 41.7. With only the radiative loss of a perfect absorber with that gap, a film's efficiency would be 32.3%. That is as uncertain as the absorption near the edge.", "The shift exceeds the gap that it corrects, so the strength of the absorption near the edge is uncertain."]}, "run_times": {"this_property": ["HSE06 single point with band energies (16 atoms, 54 k-points, bands at 3 k-points): 56 s on 16 vCPUs (AMD EPYC).", "r²SCAN single point with independent-particle optics, 2 runs (16 atoms, 96 k-points): 63 s (1 k-point for the optics, 20 empty bands) and 16 min (65 empty bands) on 4 vCPUs (AMD EPYC).", "Together these used 83 vCPU-minutes."]}}